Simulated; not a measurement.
{"formula": "TiSi", "space_group": "Pnma", "property": "relaxed structure and ground state", "method": {"name": "vdW-DF3-opt2", "program": "VASP 6.6.1", "in_general": "The crystal is relaxed with density functional theory in VASP, a plane-wave PAW code, using vdW-DF3-opt2, a nonlocal van der Waals functional, with spin. DFT starts from a learned potential's guess (PET-MAD or PET-OMat) where that lies near the starting structure, and from the starting structure too where the guess goes far. A few collinear magnetic orders are tried wherever a moment survives, and the relaxation keeps the starting symmetry unless such an order lowers it. All this is at 0 K, for perfectly ordered crystals, without zero-point energy, spin–orbit coupling or a Hubbard U. VASP gives the energies, forces and stresses, and our own optimiser moves the atoms and the cell, with the stress corrected for the finite cutoff."}, "structure": {"cell": {"a": 6.502, "b": 3.632, "c": 4.984}, "sites": [["Ti", "4c", 0.1763, 0.25, 0.129], ["Si", "4c", 0.0447, 0.25, 0.6467]], "relaxed_in": "vdW-DF3-opt2", "starting_structure": "a calculated one from the Materials Project", "before_relaxation": {"space_group": "Pnma", "cell": {"a": 6.512, "b": 3.632, "c": 4.993}, "sites": [["Ti", "4c", 0.1757, 0.25, 0.1282], ["Si", "4c", 0.0439, 0.25, 0.6446]]}}, "values": {"volume_Å3_per_atom": 14.71, "density_g_per_cm3": 4.29, "formation_energy_eV_per_atom": -0.773, "band_gap_eV": 0.0, "magnetic_order": "none"}, "notes_on_the_results": {"notes": ["Relaxed TiSi: space group Pnma, 8 atoms in the primitive cell, 14.71 Å³ per atom, 4.29 g/cm³", "Neighbours: Ti has 7 Si at 2.55 to 2.76 Å and 8 Ti (2 at 3.20, 4 at 3.23 and 2 at 3.47 Å). Si has 2 Si at 2.40 Å and 7 Ti at 2.55 to 2.76 Å.", "Formation energy: −0.773 eV per atom, from ω-Ti (space group P6/mmm; vdW-DF3-opt2 puts this form 12 meV per atom lower than hcp Ti) and Si (space group Fd-3m).", "Magnetism: no moments. No lower state came from starting with parallel spins.", "Band gap (vdW-DF3-opt2): none, as the valence and conduction bands overlap, by at least 0.41 eV. The density of states at the Fermi level, averaged over about 0.1 eV, is 0.27 per eV per atom."]}, "run_times": {"this_calculation": ["VASP, vdW-DF3-opt2 single point, 4 runs (8 atoms): from 53 s (200 k-points, light settings) to 65 s (360 k-points) on 16 vCPUs, summing to 4.0 min.", "The learned potential PET-OMat, finite-difference Hessian to precondition DFT's relaxation (8 atoms): 8 s on 4 vCPUs (Intel Xeon).", "VASP, vdW-DF3-opt2 relaxation (8 atoms, 160 k-points, 4 steps): 1.8 min on 16 vCPUs (AMD EPYC).", "VASP, vdW-DF3-opt2 single point with band energies (8 atoms, 360 k-points, bands at 825 k-points): 6.3 min on 16 vCPUs (Intel Xeon).", "Together these used 3.2 vCPU-hours."]}}